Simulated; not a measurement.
{"formula": "Pb2MgTeO6", "space_group": "Fm-3m", "property": "Raman spectrum", "method": {"name": "harmonic modes at Γ, from force constants, Born charges and Raman tensors by perturbation theory in r²SCAN, with Placzek's formula for a powder's areas at 532 nm and 300 K, off resonance", "program": "The DFT code, with our own scripts for the modes, their symmetries and their areas", "known_error": "In our tests on 40 insulators, half of 110 measured Raman lines were met within 1.4%, and nine in ten within 7%; none of those crystals had an imaginary mode at Γ."}, "notes": ["Strongest means of largest area. Widths aren't calculated, and a narrow line may stand taller.", "Only a few kinds of bond are examined in naming a mode's motion, so it may also stretch others.", "The vibrations are calculated without spin–orbit coupling, which can shift them with such heavy atoms.", "The remaining notes are on the crystal's structure and ground state.", "The gap in r²SCAN is typically 20 to 30% too narrow, by our tests.", "With spin–orbit coupling a gap in r²SCAN is usually too narrow, so it needn't be nearer the real one than the gap without."], "caution": "Some of these results are doubtful; see the notes after them.", "structure": {"cell": {"a": 7.985}, "sites": [["Pb", "8c", 0.25, 0.25, 0.25], ["Mg", "4a", 0, 0, 0], ["Te", "4b", 0.5, 0.5, 0.5], ["O", "24e", 0.2595, 0, 0]], "relaxed_in": "r²SCAN", "starting_structure": "a measured one from the Crystallography Open Database"}, "values": {"lines_allowed_by_symmetry": 4, "strongest_line_cm-1": null, "strongest_line_percent_of_area": null, "strongest_line_efficiency_1e-9_per_cm_per_sr": null, "total_efficiency_1e-9_per_cm_per_sr": null, "lines": [{"frequency_cm-1": 40, "symmetry": "T2g", "area_percent_of_strongest": null, "kinetic_energy_and_motion": "Pb 98%"}, {"frequency_cm-1": 352, "symmetry": "T2g", "area_percent_of_strongest": null, "kinetic_energy_and_motion": "O 98%"}, {"frequency_cm-1": 589, "symmetry": "Eg", "area_percent_of_strongest": null, "kinetic_energy_and_motion": "O 100%; stretches Te–O"}, {"frequency_cm-1": 769, "symmetry": "A1g", "area_percent_of_strongest": null, "kinetic_energy_and_motion": "O 100%; stretches Te–O"}], "optical_modes_by_where_symmetry_allows_them": {"Raman": "A1g + Eg + 2T2g", "infrared": "4T1u", "neither Raman nor infrared": "T1g + T2u"}, "mean_electronic_permittivity": 5.11}, "measured": ["The measured highest Raman-active phonon that isn't an LO mode is 761 cm⁻¹, by Raman scattering (Liegeois-Duyckaerts and Tarte, Spectrochimica Acta Part A, 1974).", "A measured frequency includes anharmonicity, which a harmonic one leaves out, and a mode that the measurement doesn't see can lie higher."], "ground_state": {"method": "r²SCAN", "program": "dft", "energy_above_hull_meV_per_atom": 6, "magnetic_order": "none"}, "notes_on_the_results": {"notes": ["Its lines under 50 cm⁻¹ aren't counted among the strongest, in the shares or in the efficiencies. They lie close to the laser's own line, and their areas go nearly as the inverse square of an unsure frequency. As calculated, and in percent of the strongest line above 50 cm⁻¹, the area is 853 at 40 cm⁻¹.", "By the unsettled areas, the line of largest area above 50 cm⁻¹, at 769 cm⁻¹ and of symmetry A1g, has an efficiency of 212 × 10⁻⁹ per cm and steradian, and 56% of the area of all the lines above 50 cm⁻¹. Together, they have 377 × 10⁻⁹ per cm and steradian.", "No strongest line or area counts as a value, since the structure is unstable as calculated.", "In the vibration at 769 cm⁻¹, with the largest move of an atom taken as 0.1 Å, the first-order changes of length include +0.10 Å for Te–O (1.92 Å long) and −0.10 Å for Mg–O (2.07 Å long).", "An imaginary frequency means that in r²SCAN the crystal would distort along that vibration. Moving the atoms along the vibration at 105i cm⁻¹ would lower the space group to I4/m, R-3 or C2/m, or further, depending on how its components are combined.", "An imaginary mode, T1g at 105i cm⁻¹, isn't Raman-active, and so isn't among the lines.", "Its harmonic spectrum, by frozen waves, has a mode of 104i cm⁻¹ at Γ, so the crystal may distort at 0 K, and all of this is for the undistorted structure."]}, "run_times": {"this_property": ["r²SCAN DFPT Γ-point phonons, permittivity and Born charges with their ground state (10 atoms, 4×4×4 k-mesh, further k-points of its own for the field's response): 39 s on 4 vCPUs (AMD EPYC).", "r²SCAN DFPT Raman tensors and χ⁽²⁾ with their ground state (10 atoms, 3×3×3 k-mesh, 4×4×4 k-mesh for the density and further k-points of its own for the field's response): 16 s on 16 vCPUs (Intel Xeon).", "Together these used 6.9 vCPU-minutes."]}}